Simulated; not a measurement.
{"formula": "LaCe2Pd4Ge2Si2", "space_group": "Immm", "property": "Bader charges", "method": {"name": "r²SCAN, with Bader's analysis of the density", "program": "our DFT code", "known_error": "In our tests on over 100 crystals, our DFT code's and VASP's mean charges of an element differed by 0.01 e in the median, and by about 0.3 e at most, in perchlorates, where our DFT code's match a calculation with all the electrons."}, "notes": ["Sites are numbered by element in the order of the structure's list, and are given only where an element's atoms differ by 0.05 e or more.", "A Bader charge is not an oxidation state: in a salt it's usually smaller, and in an alloy it also counts how the atoms share the space.", "Our own script averages the atoms' charges, and gives any maximum of the density on a bond between two like atoms of a non-metal or metalloid to those atoms.", "Electrons between the atoms, as in an electride, count as an atom's unless the density has a maximum there.", "The remaining notes are on the crystal's structure and ground state.", "r²SCAN leaves the 4f electron of trivalent Ce at the Fermi level, which can make an insulator a metal. A partly filled 4f shell has several states in r²SCAN, and a calculation can end in one that is up to 0.1 eV per atom above the lowest.", "r²SCAN can give a metal moments that are too large, or that the real one lacks, and can choose the wrong order."], "caution": "The crystal's structure or ground state is in some doubt; see the notes after the results.", "structure": {"cell": {"a": 4.202, "b": 4.328, "c": 24.771}, "sites": [["La", "2a", 0, 0, 0], ["Ce", "4j", 0.5, 0, 0.3519], ["Pd", "4i", 0, 0, 0.2491], ["Pd", "4j", 0.5, 0, 0.1028], ["Ge", "4i", 0, 0, 0.4488], ["Si", "4j", 0.5, 0, 0.1996]], "relaxed_in": "r²SCAN", "starting_structure": "a calculated one from the Open Quantum Materials Database"}, "values": {"mean_charges_e": {"La": 1.57, "Ce": 1.6, "Pd": -0.93, "Ge": -0.76, "Si": 0.25}, "charges_of_unlike_sites_e": {"Pd1": -0.85, "Pd2": -1.02}, "mean_basin_volumes_Å3": {"La": 22.3, "Ce": 20.7, "Pd": 21.4, "Ge": 23.0, "Si": 15.0}}, "ground_state": {"method": "r²SCAN", "program": "our DFT code", "energy_above_hull_meV_per_atom": 4, "magnetic_order": "antiferromagnetic", "kind_of_order_is_decided_in_this_method": false}, "notes_on_the_results": {"notes": ["The remaining notes are on the crystal's structure and ground state.", "The magnetic order is undecided, since the lowest states are too close to rank with confidence."]}, "run_times": {"this_property": ["Our DFT code, r²SCAN single point with Bader charges (22 atoms, 200 k-points, spin-polarised): 1.9 min on 16 vCPUs (AMD EPYC)."]}}